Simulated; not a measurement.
{"formula": "V2MoIn", "space_group": "P4/mmm", "property": "magnetic ground state among collinear orders", "method": {"name": "r²SCAN", "program": "dft", "known_error": "On metals of V to Ni other than oxides and halides in our tests, it told rightly whether a magnet has a net moment or is an antiferromagnet in 82 of 96, made strong magnets' net moments 14% too large on average, and gave moments to 13 of 22 that have no magnetic order. Its competing phases and elements may have used any of our builds. Put on one zero, their energies agreed within 0.13 meV per atom in nine of ten, but about one magnetic run in fifty ended in another state."}, "notes": ["The moments are spins alone, and a site's is that within a sphere whose radius is about 0.4 of its atom's shortest bond.", "Plain r²SCAN's moments in the antiferromagnetic metals that we tested were about right where the measured ones are large, but 1 to 2 μB too high where those are about 2 μB or less. Plain r²SCAN also gives moments, small or large, to many metals that have no magnetic order."], "caution": "Some of these results are doubtful; see the notes after them.", "structure": {"cell": {"a": 3.226, "c": 6.145}, "sites": [["V", "2g", 0, 0, 0.2144], ["Mo", "1c", 0.5, 0.5, 0], ["In", "1d", 0.5, 0.5, 0.5]], "relaxed_in": "r²SCAN", "starting_structure": "a calculated one from the Alexandria database"}, "values": {"magnetic_order": "antiferromagnetic", "kind_of_order_is_decided_in_this_method": true, "net_moment_μB_per_formula_unit": 0.0, "site_moments_μB": {"V": [0.94, -0.94], "Mo": [0.39, -0.39]}, "list_of_orders": [{"order": "the ground state's order (spins opposed in none of the V–V pairs at 2.60 Å, all of the Mo–V pairs at 2.63 Å, none of the V–V pairs at 3.23 Å and all at 3.53 Å)", "energy_meV_per_magnetic_atom": -21}, {"order": "parallel spins (0.7 μB on V)", "energy_meV_per_magnetic_atom": 0}, {"order": "spins opposed in all of the V–V pairs at 2.60 Å, none at 3.23 Å and all at 3.53 Å (no moment on Mo)", "energy_meV_per_magnetic_atom": 5.0}]}, "ground_state": {"method": "r²SCAN", "program": "dft", "energy_above_hull_meV_per_atom": 67}, "notes_on_the_results": {"notes": ["By their coarse meshes of k-points, the list's energies can be several meV off.", "Spins are parallel out to 3.23 Å, and opposed in all of the V–V pairs at 3.51 Å and in none at 4.17 Å. The spins form (001) layers 2.6 to 3.5 Å apart, two up and two down.", "This is the lowest state found from 14 collinear starts. The list's distances and energies, per V, are from rougher runs with fewer k-points, on the structure relaxed from parallel spins. With the two compared states relaxed and with the full k-points, this state lies 23 meV per V below parallel spins. The list leaves out further states, from +12.6 up."]}}